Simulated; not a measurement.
{"formula": "CoF3", "space_group": "I4/mcm", "property": "dielectric response", "method": {"name": "r²SCAN+U (U = 2.3 eV on Co) finite displacements for the vibrations and the Born charges, by forces and Berry phases, and HSE06 perturbation theory for the electronic permittivity, at 0 K, in its magnetic order", "program": "dft", "known_error": "In our tests of this method on magnetic insulators in which HSE06 gave a value, most of them with a U, the electronic permittivity was typically 5% from the measured one (12 crystals, whose mean errors reached 10%), and the static one typically 7% (15, many measured at room temperature, whose mean errors reached 21%)."}, "notes": ["Perturbation theory here doesn't take r²SCAN with spin, so the electronic permittivity is HSE06's, on the same structure.", "The indices and the reflectance, at normal incidence, hold well below the gap and above the vibrations, and the polarisability is by Clausius and Mossotti's relation. A single permittivity is a mean over directions, and the single index and the reflectance follow from the mean electronic permittivity. The principal indices are listed lowest first, and the birefringence is their spread.", "Tensors have x along a and y in the plane of a and b, and a Born tensor is that of the atom at its site's listed position, with a row for each direction of the field. An element's sites are numbered in the structure's order.", "The listed frequencies are harmonic, at Γ and transverse, with each degenerate set given once, and a negative one is imaginary. Stability away from Γ wasn't calculated.", "The remaining notes are on the crystal's structure and ground state.", "In our tests on five chlorides and bromides, the gap in r²SCAN with a U was up to 1.5 eV too narrow. We have tested no fluoride, whose gap may be several eV too narrow.", "r²SCAN+U can choose the wrong magnetic order, or give one to a crystal that really has none."], "values": {"static_permittivity": null, "electronic_permittivity": 2.73, "ionic_permittivity": null, "refractive_index": 1.65, "principal_refractive_indices": [1.632, 1.664, 1.664], "birefringence": 0.032, "reflectance_below_the_gap": 0.061, "electronic_polarisability_Å3_per_formula_unit": 4.83, "static_permittivity_tensor": null, "electronic_permittivity_tensor": [[2.77, 0, 0], [0, 2.77, 0], [0, 0, 2.66]], "born_charges_e": [{"site": "Co", "mean": 3.95, "tensor": [[4.05, 0.14, 0], [0.14, 4.05, 0], [0, 0, 3.76]]}, {"site": "F1", "mean": -1.27, "tensor": [[-0.6, 0, 0], [0, -0.6, 0], [0, 0, -2.6]]}, {"site": "F2", "mean": -1.28, "tensor": [[-0.61, 0, 0], [0, -0.61, 0], [0, 0, -2.62]]}, {"site": "F3", "mean": -1.34, "tensor": [[-1.72, -1.09, 0], [-1.09, -1.72, 0], [0, 0, -0.57]]}], "infrared_active_frequencies_cm-1": [81, 137, 161, 204, 217, 231, 347, 452, 537, 550, 591], "permittivity_that_each_adds": null, "other_optical_frequencies_cm-1": [-55, -55, 81, 83, 177, 181, 184, 203, 211, 258, 259, 260, 260, 346, 394, 459, 494, 496, 547, 653, 654], "highest_polar_longitudinal_frequency_cm-1": 706}, "measured": ["Measured on CoF3 (R-3c): refractive index 1.703 (at 589 nm, middle principal value).", "Measured on CoF3 (R-3c): refractive index 1.726 (at 589 nm, along c)."], "structure": {"cell": {"a": 5.371, "c": 15.316}, "sites": [["Co", "8g", 0, 0.5, 0.125], ["F", "4b", 0, 0.5, 0.25], ["F", "4d", 0, 0.5, 0], ["F", "16l", 0.2424, 0.7424, 0.125]], "relaxed_in": "r²SCAN+U (U = 2.3 eV on Co)", "starting_structure": "a calculated one from the Materials Project"}, "ground_state": {"method": "r²SCAN+U", "program": "dft", "energy_above_hull_meV_per_atom": 18, "magnetic_order": "antiferromagnetic"}, "notes_on_the_results": {"notes": ["The static permittivity is too unsure to count as a result. A vibration at Γ is imaginary, at 55i cm⁻¹, so in r²SCAN+U the crystal would distort, unless zero-point motion or heat holds it. The ions' response holds only at a minimum. Moving the atoms along the vibration at 55i cm⁻¹ would lower the space group to I-4c2. As calculated, the static permittivity would be 8.82 in the plane of a and b and 6.70 along c, with a mean of 8.11.", "The lowest optical vibration's kinetic energy is 100% F, and the highest one's 97% F.", "By site, the lowest vibration's kinetic energy is 100% F3.", "The structure's symmetry forbids piezoelectricity.", "For comparison, the crystal was relaxed again and calculated wholly in PBEsol, with a U of 3.32 eV on Co. Its volume there is 0.4% larger. Its gap on the k-mesh is then 1.98 eV. That gives a mean electronic permittivity of 3.76 and no firm static one, with the lowest vibration at 46i cm⁻¹. That relaxation, and any run in PBEsol with phonons or Berry phases, count in this record's times, but not in its values.", "The remaining notes are on the crystal's structure and ground state.", "The crystal lies 18 meV per atom above another structure of this formula, in space group C2/c."]}, "run_times": {"this_property": ["r²SCAN+U finite-difference Γ-point phonons with their ground state (32 atoms, 32 k-points, spin-polarised): 12 min on 16 vCPUs (Intel Xeon).", "r²SCAN+U single point with Berry-phase polarisation, 12 runs (32 atoms, 72 k-points, spin-polarised): 23 s to 3.0 min each on 16 vCPUs (Intel Xeon), summing to 21 min.", "HSE06 single point (32 atoms, 16 k-points, spin-polarised): 4.5 min on 16 vCPUs (Intel Xeon).", "HSE06 DFPT permittivity and Born charges with their ground state (32 atoms, 16 k-points, further k-points of its own for the field's response, spin-polarised): 7.2 min on 32 vCPUs (Intel Xeon).", "PBEsol+U single point, 2 runs (32 atoms, 18 k-points, spin-polarised): 19 to 22 s each on 4 vCPUs (Intel Xeon).", "PBEsol+U search for the lowest filling of the orbitals (32 atoms, 9 k-points, spin-polarised, light settings): 4.3 min on 4 vCPUs (Intel Xeon).", "PBEsol+U relaxation, 2 runs (32 atoms, spin-polarised): 19 s (18 k-points, 7 steps) and 21 s (100 k-points, 2 steps) on 16 vCPUs (Intel Xeon).", "PBEsol+U single point with band energies, 2 runs (32 atoms, 100 k-points, spin-polarised): 21 s (bands at 9 k-points) and 24 s (bands at 25 k-points) on 16 vCPUs (Intel Xeon).", "PBEsol+U DFPT Γ-point phonons, permittivity and Born charges with their ground state (32 atoms, 32 k-points, 128-point k-mesh for the field's response in a reduced basis, spin-polarised): 52 min on 16 vCPUs (Intel Xeon).", "Together these used 28 vCPU-hours."]}}